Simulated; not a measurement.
{"formula": "EuS", "space_group": "Fm-3m", "property": "the band gap in LAK, TASK, mTASK or HLE17, semilocal stand-ins for a hybrid", "method": {"name": "a meta-GGA made for gaps, starting from the crystal as relaxed in r²SCAN+rVV10", "program": "VASP 6.6.1", "settings": {"functional": "TASK"}, "run_in": "TASK", "in_general": "Each meta-GGA is self-consistent on the ground state's structure and magnetic order, without spin–orbit coupling. In our tests against measured gaps, mean errors for s–p semiconductors and wide-gap insulators were: TASK +0.1 and −0.5 eV, mTASK +0.4 and +0.5, LAK −0.2 and −2.4, HLE17 −0.3 and −1.7, and r²SCAN −0.6 and −2.5. All were low for oxides with empty d shells, and TASK averaged −0.7 in oxides and fluorides. VASP gives the levels, and our own scripts find the band edges. Any check in GPAW calls Libxc through a wrapper of our own for LAK and HLE17, and makes some of its PAW files afresh.", "caveats": ["In an insulator, potentials of this kind put the f levels of Eu too near the Fermi level. So a real gap that involves them usually comes out too small, and is often missing where the shell holds electrons.", "The ground state's runs didn't search the filling of the open d or f shell, so a state of lower energy, perhaps with a gap, may have been missed."]}, "notes": ["In an insulator, potentials of this kind put the f levels of Eu too near the Fermi level. So a real gap that involves them usually comes out too small, and is often missing where the shell holds electrons."], "structure": {"cell": {"a": 5.835}, "sites": [["Eu", "4a", 0, 0, 0], ["S", "4b", 0.5, 0.5, 0.5]], "relaxed_in": "r²SCAN+rVV10", "starting_structure": "a measured one from the Crystallography Open Database"}, "values": {"band_gap_in_TASK_in_eV": 0, "excess_of_the_least_direct_gap_over_the_band_gap_in_TASK_in_eV": null}, "notes_on_the_results": {"notes": ["Band gap in TASK, by VASP, on the structure and in the magnetic order that r²SCAN+rVV10 gave: none, as the valence and conduction bands overlap, by at least 0.16 eV. It is a half-metal, with a gap of 3.88 eV in the minority spin. It keeps the ground state's symmetry and order of moments, so a gapped state with the orbitals or the charges ordered otherwise would be missed.", "Band gap in r²SCAN+rVV10 itself, by our DFT code in the ground state: none, as the valence and conduction bands overlap, by at least 0.23 eV.", "Moments within atomic spheres in TASK: Eu 6.82 μB (r²SCAN+rVV10 has 6.77)."]}, "run_times": {"this_calculation": ["VASP, TASK ground state and band-edge search, including its r²SCAN start (2 atoms, 432 k-points, spin-polarised): 5.2 min on 16 vCPUs (Intel Xeon)."]}}